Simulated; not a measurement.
{"formula": "MgRu2B2", "space_group": "P4/mbm", "property": "Mössbauer parameters", "of": {"nucleus": "99Ru"}, "method": {"name": "r²SCAN", "program": "dft", "known_error": "In our tests its isomer shifts missed 11 measured ones by 0.06 mm/s on average, of a range of 1.9."}, "notes": ["The parameters are for atoms at rest. Velocities are for the γ ray of 89.4 keV. The coupling is eQVzz, for the excited level's tabulated quadrupole moment Q of +231 mb (Stone, IAEA, INDC(NDS)-0833, 2021).", "The isomer shift is against Ru metal, from the density at the nucleus by a straight line that is fitted to the measured shifts of 11 sites. Four of those are complex ions, which we calculated in salts of our own choice. We haven't compared this nucleus's calculated couplings with measured ones."], "structure": {"cell": {"a": 6.073, "c": 2.869}, "sites": [["Mg", "2a", 0, 0, 0], ["Ru", "4h", 0.1607, 0.6607, 0.5], ["B", "4g", 0.382, 0.882, 0]], "relaxed_in": "r²SCAN", "starting_structure": "a calculated one from the Alexandria database"}, "values": {"sites": {"Ru": {"isomer_shift_mm_per_s": -0.44, "quadrupole_coupling_mm_per_s": 0.31, "Vzz_1e21_V_per_m2": 3.96, "asymmetry": 0.09, "Vzz_axis": "along c"}}}, "ground_state": {"method": "r²SCAN", "program": "dft", "energy_above_hull_meV_per_atom": 94, "magnetic_order": "none"}, "notes_on_the_results": {"notes": ["By Löwdin's projections, Ru's d orbitals hold 7.44 electrons, and dxy + dx²−y² − (dxz + dyz)/2 − dz² is +0.38, with z along the axis of Vzz. These counts move charge from anions to cations, so they compare only between sites with like neighbours, and to about 0.03 electron. A positive imbalance makes Vzz more positive, but uneven p orbitals, which aren't counted, often outweigh it."]}, "run_times": {"this_property": ["r²SCAN single point with electric field gradients (10 atoms, 3,872 k-points): 9 s on 16 vCPUs (AMD EPYC).", "r²SCAN single point with electric field gradients (10 atoms, 1,782 k-points): 28 s on 4 vCPUs (Intel Xeon).", "r²SCAN single point (10 atoms, 792 k-points): 20 s on 4 vCPUs (Intel Xeon).", "Together these used 5.6 vCPU-minutes."]}}